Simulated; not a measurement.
{"formula": "KPuBr6", "space_group": "R-3", "property": "relaxed structure and formation energy", "method": {"name": "r²SCAN+U (U = 1 eV on Pu)", "program": "dft", "known_error": "On 18 oxides and halides of Np and Pu in our tests, each left out of the fit of its elements' energies, it missed measured formation enthalpies by 0.04 eV per atom on average, but, partly against estimated enthalpies, it put some halides 0.05 to 0.27 too low."}, "notes": ["A learned potential took the relaxation's first steps, and DFT finished it. No distortion of lower symmetry was looked for, except any that an order of spins or orbitals brings, so the crystal may be unstable against one.", "The values with spin–orbit coupling rest on a further run, with no atom moved and the spins started along c. All the others leave it out.", "The hull is built from a list of measured and predicted phases of these elements, in the same method. Most of those were relaxed by a learned potential and then loosely by DFT, which in a few left the potential's cell as it was.", "The energies of the metals with a U, and of O₂, F₂ and Cl₂, each have a shift that is fitted to measured formation enthalpies.", "The density takes Pu's mass number as 244.", "The formation energy is relative to bcc K, Pu's fitted energy and solid Br₂.", "Our list of phases has no other structure of this formula, so none was compared.", "The moments on plutonium are the spins alone, without the orbital moment, which opposes the spin and is usually as large or larger. The real moments on plutonium, and their order, may be quite different, or they may vanish.", "Plutonium has no stable isotope, so this crystal is radioactive.", "Its gap is called direct or indirect in the zone of the magnetic cell, which is twice as large as the crystal's primitive cell and folds its bands.", "The formation energy isn't corrected for spin–orbit coupling.", "In our tests on NpO₂ and PuO₂, the gap in r²SCAN+U was 0.9 to 1.4 eV too narrow (against the measured gaps in McCleskey et al., J. Appl. Phys. 113, 013515, 2013).", "r²SCAN+U can choose the wrong magnetic order, or give one to a crystal that really has none."], "caution": "Some of these results are doubtful; see the notes after them.", "values": {"formation_energy_eV_per_atom": -1.413, "energy_above_hull_meV_per_atom": 107, "band_gap_eV": 0.86, "gap_is_direct": true, "least_direct_gap_eV": 0.86, "density_g_per_cm3": 4.18, "volume_Å3_per_atom": 37.87, "magnetic_order": "antiferromagnetic", "kind_of_order_is_decided_in_this_method": true, "net_moment_μB_per_formula_unit": 0.0, "band_gap_with_spin_orbit_eV": 0.81, "dimensions_of_bonding": 3, "is_polar": false, "nearest_neighbours_Å": {"Pu–Br": 2.69, "K–Br": 3.35}, "neighbours": {"K": "6 Br at 3.35 Å [KBr₆ octahedron, angles 86 to 94°]", "Pu": "6 Br at 2.69 Å [PuBr₆ octahedron]", "Br": "1 Pu at 2.69 Å and 1 K at 3.35 Å"}, "lowest_mixture_of_other_formulas": [{"formula": "K2PuBr6", "space_group": "P2_1/c", "share_of_atoms": 0.562, "formation_energy_eV_per_atom": -1.82, "structure_is_from": "Alexandria"}, {"formula": "PuBr3", "space_group": "C2/m", "share_of_atoms": 0.25, "formation_energy_eV_per_atom": -1.983, "structure_is_from": "the Materials Project"}, {"formula": "Br2", "share_of_atoms": 0.188}], "energy_above_that_mixture_meV_per_atom": 107}, "structure": {"cell": {"a": 7.232, "c": 20.063}, "sites": [["K", "3a", 0, 0, 0], ["Pu", "3b", 0, 0, 0.5], ["Br", "18f", 0.0046, 0.393, 0.0896]], "relaxed_in": "r²SCAN+U (U = 1 eV on Pu)", "before_relaxation": {"source": "a calculated one from the Alexandria database", "space_group": "R-3", "cell": {"a": 7.399, "c": 20.296}, "sites": [["K", "3a", 0, 0, 0], ["Pu", "3b", 0, 0, 0.5], ["Br", "18f", 0.0123, 0.3968, 0.0902]]}}, "notes_on_the_results": {"notes": ["Occupations of the f shells' natural orbitals, out of 1 for each spin, with U = 1 eV on Pu: Pu, majority 0.99 × 3, 0.48, 0.47, 0.46, 0.00 and minority 0.14 × 3, 0.04 × 3, 0.00. These 5f orbitals are found without spin–orbit coupling, which would mix them, so the real states are combinations of them.", "The electrons with a U may settle in several states, and this is the lowest that a search found in this cell."]}, "run_times": {"relaxation_and_ground_state": ["The learned potential PET-OMat, first guess at the structure, which DFT may not use (8 atoms): 9 s on 4 vCPUs (Intel Xeon).", "r²SCAN+U single point, 7 runs (spin-polarised): from 20 s (8 atoms, 3×3×3 k-mesh) to 66 s (16 atoms, 12 k-points, light settings) on 4 vCPUs, summing to 5.0 min.", "r²SCAN+U single point, 3 runs (spin-polarised): from 20 s to 25 s (both of those: 16 atoms, 32 k-points, light settings) on 16 vCPUs (Intel Xeon), summing to 70 s.", "r²SCAN+U search for the lowest filling of the orbitals, 2 runs (spin-polarised, light settings): 42 s (16 atoms, 6 k-points) and 2.2 min (8 atoms, 2×2×2 k-mesh) on 4 vCPUs (Intel Xeon).", "r²SCAN+U relaxation, 4 runs (spin-polarised): from 43 s (8 atoms, 4×4×4 k-mesh, 7 steps) to 3.1 min (16 atoms, 100 k-points, 2 steps) on 16 vCPUs, summing to 5.5 min.", "r²SCAN+U single point with band energies, 3 runs (16 atoms, spin-polarised): from 28 s (24 k-points, bands at 12 k-points) to 74 s (100 k-points, bands at 101 k-points) on 16 vCPUs (Intel Xeon), summing to 2.8 min.", "r²SCAN+U+SOC single point with band energies (16 atoms, 24 k-points, bands at 12 k-points): 7.0 min on 16 vCPUs (Intel Xeon).", "Together these used 4.9 vCPU-hours."]}}